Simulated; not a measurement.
{"formula": "Ge5Te4S", "space_group": "Imm2", "property": "Seebeck coefficient against doping and temperature", "of": {"carriers": "electrons"}, "method": {"name": "Boltzmann equation at a constant relaxation time, on HSE06's bands with spin–orbit coupling, as our own script fitted them to its levels and r²SCAN's", "program": "The DFT code and BoltzTraP2 26.3.1", "known_error": "In our tests on 16 doped crystals with gaps under 1 eV in r²SCAN, it missed 66 measured coefficients by 20 μV/K in the median, and nine in ten by under 70."}, "notes": ["BoltzTraP2 interpolated the bands from 709 k-points that symmetry leaves distinct, and misses further points near the edges by about 4 meV.", "The undoped values hang on the gap, and the coefficient above all on the assumption that electrons and holes have the same relaxation time. At 300 K they hold only for a perfect crystal, since a real one's defects can outnumber so few carriers.", "Each mass is that of one parabolic band with as many electrons and the same conductivity or Seebeck coefficient. Those are of the electrons alone, and count the undoped crystal's own among them.", "The values without an axis are for grains of all orientations side by side.", "While one sign of carrier conducts, the coefficient depends on how the relaxation time changes with energy, and not on its length. The second set of values has scattering in proportion to the density of states, which in doped crystals missed measurements by more, nearly always falling short, and sometimes had the wrong sign.", "Doping only moves the Fermi level in the static crystal's bands, which is crude at 10²¹ per cm³. Phonon drag and polarons are left out, and whether the crystal can be so doped or so heated isn't calculated."], "caution": "Some of these results are doubtful; see the notes after them.", "structure": {"cell": {"a": 4.07, "b": 29.217, "c": 4.345}, "sites": [["Ge", "2a", 0, 0, 0], ["Ge", "4d", 0, 0.2, 0.0633], ["Ge", "4d", 0, 0.4055, 0.0676], ["Te", "4d", 0, 0.099, 0.1328], ["Te", "4d", 0, 0.3021, 0.1307], ["S", "2b", 0, 0.5, 0.1501]], "relaxed_in": "r²SCAN+rVV10", "starting_structure": "a calculated one from the Alexandria database"}, "values": {"net_doping_per_cm3": [1e+18, 1e+19, 1e+20, 1e+21], "seebeck_coefficient_microvolt_per_K": {"300 K": [-472, -278, -113, -50], "600 K": [-376, -383, -205, -98], "900 K": [69, -286, -277, -142]}, "seebeck_coefficient_with_scattering_by_density_of_states_microvolt_per_K": {"300 K": [-408, -215, -61, -16], "600 K": [-16, -298, -130, -34], "900 K": [220, -28, -177, -59]}, "seebeck_coefficient_by_axis_microvolt_per_K": {"a": {"300 K": [-476, -283, -125, -48], "600 K": [-237, -390, -214, -91], "900 K": [176, -200, -276, -132]}, "b": {"300 K": [-470, -274, -105, -54], "600 K": [-506, -380, -202, -109], "900 K": [-19, -345, -284, -156]}, "c": {"300 K": [-472, -278, -111, -48], "600 K": [-401, -380, -201, -94], "900 K": [-17, -321, -271, -137]}}, "conductivity_over_relaxation_time_1e18_per_ohm_m_s": {"300 K": [0.086, 0.85, 7.6, 60], "600 K": [0.095, 0.73, 6.8, 59], "900 K": [0.67, 0.88, 6.4, 59]}, "conductivity_over_relaxation_time_by_axis_1e18_per_ohm_m_s": {"a": {"300 K": [0.073, 0.72, 6.7, 59], "600 K": [0.1, 0.66, 6.4, 57], "900 K": [0.91, 0.93, 6.1, 55]}, "b": {"300 K": [0.094, 0.93, 8.0, 60], "600 K": [0.088, 0.76, 7.0, 62], "900 K": [0.51, 0.85, 6.7, 64]}, "c": {"300 K": [0.092, 0.91, 8.1, 59], "600 K": [0.097, 0.77, 7.1, 58], "900 K": [0.59, 0.87, 6.6, 57]}}, "undoped_seebeck_coefficient_microvolt_per_K": {"300 K": 362, "600 K": 187, "900 K": 124}, "undoped_seebeck_coefficient_with_scattering_by_density_of_states_microvolt_per_K": {"300 K": 723, "600 K": 359, "900 K": 234}, "undoped_seebeck_coefficient_by_axis_microvolt_per_K": {"a": {"300 K": 638, "600 K": 338, "900 K": 216}, "b": {"300 K": -562, "600 K": -170, "900 K": 51}, "c": {"300 K": 305, "600 K": 130, "900 K": 38}}, "undoped_conductivity_over_relaxation_time_1e18_per_ohm_m_s": {"300 K": 0.00025, "600 K": 0.075, "900 K": 0.69}, "undoped_conductivity_over_relaxation_time_by_axis_1e18_per_ohm_m_s": {"a": {"300 K": 0.0004, "600 K": 0.12, "900 K": 0.97}, "b": {"300 K": 0.00011, "600 K": 0.038, "900 K": 0.51}, "c": {"300 K": 0.00024, "600 K": 0.07, "900 K": 0.6}}, "undoped_carriers_of_each_sign_per_cm3": {"300 K": 810000000000000.0, "600 K": 3.2e+17, "900 K": 3.6e+18}, "fermi_level_above_the_conduction_band_bottom_eV": {"300 K": [-0.08, -0.01, 0.08, 0.3], "600 K": [-0.21, -0.1, 0.04, 0.28], "900 K": [-0.28, -0.2, -0.01, 0.25]}, "conductivity_mass_in_electron_masses": {"300 K": [0.33, 0.33, 0.37, 0.47], "600 K": [0.38, 0.39, 0.41, 0.48], "900 K": [0.43, 0.43, 0.44, 0.48]}, "seebeck_mass_in_electron_masses": {"300 K": [0.85, 0.86, 0.9, 1.7], "600 K": [1.0, 1.0, 1.1, 1.8], "900 K": [1.3, 1.3, 1.3, 1.9]}, "highest_power_factor_over_relaxation_time_1e10_W_per_m_K2_s": {"300 K": 15, "600 K": 57, "900 K": 120}, "doping_at_that_power_factor_per_cm3": {"300 K": 1e+21, "600 K": 1e+21, "900 K": 1e+21}, "seebeck_coefficient_at_that_power_factor_microvolt_per_K": {"300 K": -50, "600 K": -98, "900 K": -142}, "with_a_coefficient_of_at_least_100_microvolt_per_K": {"highest_power_factor_over_relaxation_time_1e10_W_per_m_K2_s": {"300 K": 10, "600 K": 55}, "doping_at_that_power_factor_per_cm3": {"300 K": 6e+19, "600 K": 9e+20}, "seebeck_coefficient_at_that_power_factor_microvolt_per_K": {"300 K": -141, "600 K": -101}}, "gap_of_these_bands_eV": 0.47}, "ground_state": {"method": "r²SCAN+rVV10", "program": "dft", "energy_above_hull_meV_per_atom": 73, "magnetic_order": "none"}, "notes_on_the_results": {"notes": ["The bands are r²SCAN's, corrected by a fit to HSE06's own levels at 51 k-points. Near the edges the fit misses a point that is left out of it by about 11 meV, on average.", "The bands have a gap of 0.47 eV, against a gap of 0.28 eV in r²SCAN with spin–orbit coupling.", "Within 0.3 eV of their bottom, the conduction bands have minima at a point near k = (0.04, 1, 0.48) (2 valleys, in one spin–orbit branch), at the zone-boundary point k = (0.5, 0.5, 0) (one valley, in one spin–orbit branch, 0.04 eV higher), at the zone-boundary point k = (0.5, 0.5, 0) (2 valleys, in one spin–orbit branch, 0.05 eV higher), at a point near k = (0.49, 0.01, 0) (2 valleys, in one spin–orbit branch, 0.08 eV higher) and further off at other points. Here k is in the reciprocal axes of the conventional cell. Near the conduction band's bottom the fit misses one of HSE06's own levels by 31 meV, so a valley there may be only the fit's, and the electrons' masses and coefficients may be well off. Valleys with a barrier of under 15 meV between them count as one. Where the coupling parts the spins, a valley that is named for a point may lie beside it.", "The undoped crystal's own electrons and holes change the coefficient by 10 μV/K or more up to 10¹⁸ per cm³ at 600 K and up to 10¹⁹ at 900 K, and the second set's often at heavier doping and lower temperature too. Those values, of which some even have their sign reversed, hang on the gap, and on giving electrons and holes the same relaxation time.", "The highest power factor is sought among the dopings of 10¹⁷ to 10²¹ per cm³ that give the coefficient the carriers' own sign, and leave the Fermi level within 0.5 eV of the gap. At 300, 600 and 900 K it is still rising at one of those limits. At 300 and 600 K its coefficient is under 100 μV/K in size, so the carriers' own conduction of heat would leave a poor thermoelectric.", "The remaining notes are on the crystal's structure and ground state.", "In r²SCAN+rVV10, a gap as narrow as this crystal's is often half the real one, or less."]}, "run_times": {"this_property": ["r²SCAN single point, 2 runs (10 atoms): 12 s (49 k-points) and 18 s (192 k-points) on 4 vCPUs (AMD EPYC).", "r²SCAN single point with band energies (10 atoms, 120 k-points, bands at 128 k-points): 17 s on 16 vCPUs (AMD EPYC).", "r²SCAN single point with band energies, 2 runs (10 atoms, 120 k-points): 21 s (bands at 48 k-points) and 24 s (bands at 63 k-points) on 4 vCPUs (AMD EPYC).", "r²SCAN+SOC single point with band energies, 12 runs (10 atoms, 96 k-points): from 17 s (bands at 9 k-points) to 59 s (bands at 99 k-points) on 16 vCPUs (AMD EPYC), summing to 8.8 min.", "Gaussian-process model of a hybrid's correction to the bands, 4 runs: 4 to 6 s each on 4 vCPUs (AMD EPYC), summing to 22 s.", "HSE06+SOC single point with band energies, 4 runs (10 atoms, 25 k-points, light settings): from 89 s (bands at 9 k-points) to 1.8 min (bands at 12 k-points) on 32 vCPUs (AMD EPYC), summing to 6.4 min.", "BoltzTraP2, band interpolation and Boltzmann transport (10 atoms, 28 bands, 709 irreducible k-points): 36 s on 4 vCPUs (AMD EPYC).", "BoltzTraP2, band interpolation and search for valleys (10 atoms, 28 bands, 709 irreducible k-points): 29 s on 4 vCPUs (AMD EPYC).", "Together these used 6.0 vCPU-hours."]}}